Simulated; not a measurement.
{"formula": "Sn(SeO3)2", "space_group": "P2_1/c", "property": "quasiparticle band gap", "method": {"name": "G₀W₀ from r²SCAN, without phonons or spin–orbit coupling, but for the values that name the coupling", "program": "dft", "known_error": "In our tests on 25 oxides such as SnO₂, CaO and LaAlO₃, G₀W₀ from r²SCAN missed 12 measured band gaps by 0.4 eV on average, either way, and lay 0.3 above 13 edges of absorption."}, "notes": ["For the gap with spin–orbit coupling, each band edge is moved as the coupling moves it in r²SCAN.", "Excitons absorb light below this gap: by some tens of meV in a covalent semiconductor, by up to several tenths of an eV in an oxide, and by 1 to 4 eV where molecular ions or separate groups, such as NO₂⁻ or VO₄³⁻, hold them.", "The DFT code gives the quasiparticle levels, and our own scripts extrapolate them in plane waves and k-points and interpolate them onto a denser mesh of k-points.", "Coordinates of k are in the reciprocal axes of the conventional cell."], "structure": {"cell": {"a": 4.811, "b": 8.594, "c": 7.036, "beta": 111.43}, "sites": [["Sn", "2a", 0, 0, 0], ["Se", "4e", 0.3616, 0.1509, 0.6883], ["O", "4e", 0.0827, 0.0646, 0.7433], ["O", "4e", 0.2782, 0.1567, 0.1984], ["O", "4e", 0.3493, 0.6538, 0.5794]], "relaxed_in": "r²SCAN", "starting_structure": "a calculated one from the Materials Project"}, "values": {"band_gap_eV": 5.97, "gap_type": "indirect", "valence_top_at": "Γ", "conduction_bottom_at": "near k = (0.3, 0, −0.63)", "least_direct_gap_eV": 6.22, "least_direct_gap_at": "near k = (0.22, 0.01, −0.42)", "numerical_error_eV": 0.06, "quasiparticle_weight_at_valence_top": 0.78, "quasiparticle_weight_at_conduction_bottom": 0.82, "gap_between_the_same_states_in_r²SCAN_eV": 4.01, "gap_between_the_same_states_with_bare_exchange_eV": 12.8, "band_gap_with_spin_orbit_eV": 5.97, "conduction_bottom_with_spin_orbit_at": "near k = (0.32, 0.01, 0.31)", "least_direct_gap_with_spin_orbit_eV": 6.22}, "ground_state": {"method": "r²SCAN", "program": "dft", "energy_above_hull_meV_per_atom": 0, "band_gap_eV": 4.0, "band_gap_with_spin_orbit_eV": 4.0, "magnetic_order": "none"}, "notes_on_the_results": {"notes": ["On 24 k-points, with the screening and the empty bands cut off at 100 eV, G₀W₀'s gap is an unconverged 5.79 eV. Extrapolating the mesh, from 12 and 24 points, changes that by −0.01 eV. Extrapolating the basis, by runs with harder PAW files and cutoffs of up to 260 eV on a coarser mesh, and by a remainder that is fitted to higher cutoffs in small cells, changes it by +0.19 eV. An edge lies between the mesh's points, where the correction is interpolated. The numerical error is about ±0.06 eV, mostly from the basis.", "Spin–orbit coupling changes r²SCAN's gap by under 0.02 eV."]}, "run_times": {"this_property": ["G₀W₀@r²SCAN quasiparticle energies with their ground state, 3 runs (18 atoms): from 30 s (4 k-points, 697 bands, 100 eV screening cutoff) to 53 s (4 k-points, 752 bands, 105 eV screening cutoff) on 4 vCPUs (AMD EPYC), summing to 2.0 min.", "G₀W₀@r²SCAN quasiparticle energies with their ground state, 2 runs (18 atoms): 21 s (24 k-points, 697 bands, 100 eV screening cutoff) and 34 s (4 k-points, 1,393 bands, 165 eV screening cutoff) on 16 vCPUs (AMD EPYC).", "G₀W₀@r²SCAN quasiparticle energies with their ground state (18 atoms, 4 k-points, 2,668 bands, 260 eV screening cutoff): 57 s on 60 vCPUs (Intel Xeon).", "r²SCAN single point with band energies, 2 runs (18 atoms, 40 k-points): 13 s (bands at 4 k-points) and 15 s (bands at 10 k-points) on 4 vCPUs (AMD EPYC).", "r²SCAN+SOC single point with band energies (18 atoms, 40 k-points, with a search for the band edges over many further k-points): 21 s on 16 vCPUs (AMD EPYC).", "Together these used 87 vCPU-minutes."]}}